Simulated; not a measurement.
{"formula": "MgWO4", "space_group": "P2/c", "property": "the elastic constants, and the bulk, shear and Young's moduli", "method": {"name": "small strains, starting from the crystal as relaxed in RPBE", "program": "our DFT code", "run_in": "RPBE", "as_run": ["Our DFT code strained the relaxed crystal, in RPBE."], "in_general": "The cell is strained slightly along each independent direction, its atoms are relaxed, and the elastic constants are read from the stresses, in the ground state's own method and magnetic order. The moduli are Hill's means for a dense polycrystal at 0 K. They say how a perfect crystal gives at first, and nothing of when it yields or breaks. Our DFT code, VASP or ABINIT gives the forces and stresses, and our own scripts fit the constants to them. Outside our DFT code they also relax the atoms, and they correct VASP's stress for its cutoff."}, "notes": ["Our DFT code strained the relaxed crystal, in RPBE."], "caution": "Some of these results are doubtful; see the notes after them.", "values": {"bulk_modulus_in_GPa": 117, "shear_modulus_in_GPa": 43, "Young's_modulus_in_GPa": 115}, "structure": {"cell": {"a": 4.789, "b": 5.831, "c": 5.009, "beta": 90.81}, "sites": [["Mg", "2e", 0, 0.1754, 0.25], ["W", "2f", 0.5, 0.6807, 0.25], ["O", "4g", 0.2448, 0.1274, 0.6013], ["O", "4g", 0.2867, 0.3922, 0.0609]], "relaxed_in": "RPBE", "starting_structure": "a measured one from the Crystallography Open Database"}, "notes_on_the_results": {"notes": ["Elastic constants in GPa (atoms relaxed under strains of about 1%, x along a and y in the plane of a and b): C₁₁ = 196, C₁₂ = 69.8, C₁₃ = 81.5, C₂₂ = 171, C₂₃ = 77.7, C₃₃ = 252, C₄₄ = 51.7, C₅₅ = 73.1, C₆₆ = 20.3, C₁₅ = 11.2, C₂₅ = 1.5, C₃₅ = 16.0, C₄₆ = −20.5.", "A polycrystal, by Hill's mean: bulk modulus 117 GPa, shear modulus 43.1 GPa, Young's modulus 115 GPa, Poisson's ratio 0.34. The crystal is so anisotropic that the mean is only a rough guide, since Reuss's and Voigt's bounds put the shear modulus between 31.2 and 55.0 GPa."]}, "run_times": {"this_calculation": ["Our DFT code, RPBE relaxation in a fixed cell for the elastic constants, 9 runs (12 atoms, 150 k-points): from 4 s (2 steps) to 13 s (8 steps) on 16 vCPUs (AMD EPYC), summing to 92 s."]}}